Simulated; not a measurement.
{"formula": "Ca5In2P6", "space_group": "Pbam", "property": "phonon spectrum", "method": {"name": "harmonic phonons by finite displacements in r²SCAN", "program": "The DFT code for the forces and phonopy 4.13 for the interpolation, with our own scripts for the force constants and sums", "known_error": "In our tests of r²SCAN on insulators without moments, the highest optical frequency at Γ, without any longitudinal shift, was typically 1.3% from the measured one (91 crystals) and the entropy at 298 K 1.2% (62), with nine in ten within about 6 and 4%, but one soft polar mode was 30% too low."}, "notes": ["The force constants are from frozen waves at 8 distinct wavevectors, on a superlattice that is at least 8 Å across.", "The LO–TO splitting is from Born charges and ε∞ found by perturbation theory with r²SCAN.", "On a superlattice under 10 Å across the displacements may be off by 5% or more, since it has few of the long waves on which they rest.", "The sums over the modes are given whether or not the crystal survives to each temperature, and leave out anharmonicity and thermal expansion.", "An instability between the calculated wavevectors could be missed, as could a weak one to a uniform strain.", "The Debye temperature is that of a Debye spectrum with the same mean frequency, and can lie far from the usual one, which rests on the sound waves.", "The dispersion's lines are in the reciprocal axes of the conventional cell, and run from Γ up to the wave that doubles the primitive cell. A point with * is interpolated, which is least sure for the lowest branches, and can make a real mode imaginary. At ζ = 0 the longitudinal modes have their shift for that direction. On a superlattice under 10 Å across, a low mode with * can be off by half or more, as one was in our test of HfVGe.", "Wavevectors q are in the reciprocal axes of the conventional cell."], "structure": {"cell": {"a": 11.22, "b": 13.04, "c": 4.158}, "sites": [["Ca", "2a", 0, 0, 0], ["Ca", "4g", 0.0883, 0.2528, 0], ["Ca", "4g", 0.1809, 0.5101, 0], ["In", "4h", 0.1667, 0.7154, 0.5], ["P", "4g", 0.1602, 0.826, 0], ["P", "4h", 0.0248, 0.4159, 0.5], ["P", "4h", 0.1518, 0.0991, 0.5]], "relaxed_in": "r²SCAN", "starting_structure": "a calculated one from the Alexandria database"}, "values": {"has_imaginary_modes": false, "highest_frequency_cm-1": 401, "optical_frequencies_at_gamma_cm-1": [61, 61, 63, 71, 82, 82, 82, 89, 90, 91, 91, 91, 102, 102, 107, 108, 112, 118, 129, 129, 130, 132, 133, 138, 140, 146, 152, 152, 159, 162, 164, 167, 168, 171, 174, 177, 179, 180, 185, 191, 198, 198, 199, 205, 206, 213, 214, 215, 220, 221, 222, 226, 238, 240, 243, 246, 249, 252, 259, 265, 266, 294, 303, 306, 306, 306, 307, 309, 316, 320, 325, 325, 340, 400, 401], "frequencies_at_zone_boundary_cm-1": {"q = (0, 1/2, 0)": [39, 39, 41, 41, 68, 68, 68, 68, 80, 80, 88, 88, 93, 93, 94, 94, 106, 106, 109, 109, 118, 118, 132, 132, 135, 135, 137, 137, 145, 145, 156, 156, 161, 161, 174, 174, 175, 175, 182, 182, 182, 182, 197, 197, 200, 200, 212, 212, 214, 214, 221, 221, 225, 225, 235, 235, 241, 241, 247, 247, 259, 259, 262, 262, 300, 300, 306, 306, 307, 307, 315, 315, 327, 327, 337, 337, 401, 401], "q = (1/2, 0, 0)": [40, 40, 48, 48, 67, 67, 76, 76, 77, 77, 86, 86, 92, 92, 96, 96, 105, 105, 118, 118, 125, 125, 127, 127, 130, 130, 139, 139, 144, 144, 153, 153, 156, 156, 171, 171, 174, 174, 182, 182, 183, 183, 191, 191, 197, 197, 210, 210, 214, 214, 220, 220, 223, 223, 235, 235, 243, 243, 252, 252, 259, 259, 274, 274, 301, 301, 306, 306, 307, 307, 317, 317, 324, 324, 336, 336, 401, 401], "q = (1/2, 1/2, 0)": [51, 51, 55, 55, 63, 63, 68, 68, 79, 79, 86, 86, 88, 88, 98, 98, 105, 105, 120, 120, 121, 121, 131, 131, 134, 134, 137, 137, 138, 138, 157, 157, 158, 158, 169, 169, 172, 172, 175, 175, 181, 181, 192, 192, 209, 209, 213, 213, 214, 214, 220, 220, 223, 223, 239, 239, 240, 240, 249, 249, 256, 256, 269, 269, 306, 306, 307, 307, 307, 307, 307, 307, 331, 331, 334, 334, 401, 401], "q = (0, 0, 1/2)": [64, 75, 75, 78, 81, 89, 90, 91, 96, 98, 104, 113, 116, 129, 134, 135, 135, 136, 140, 144, 146, 147, 147, 150, 152, 153, 154, 154, 158, 165, 167, 171, 172, 172, 173, 179, 180, 182, 188, 193, 194, 196, 196, 202, 203, 204, 206, 214, 217, 220, 222, 227, 232, 234, 235, 237, 240, 244, 244, 245, 258, 260, 265, 270, 300, 301, 303, 304, 305, 306, 308, 310, 322, 323, 323, 329, 392, 393], "q = (1/2, 0, 1/2)": [65, 65, 82, 82, 87, 87, 91, 91, 94, 94, 110, 110, 124, 124, 135, 135, 137, 137, 140, 140, 143, 143, 150, 150, 153, 153, 158, 158, 158, 158, 166, 166, 175, 175, 179, 179, 182, 182, 187, 187, 191, 191, 198, 198, 206, 206, 211, 211, 221, 221, 224, 224, 229, 229, 237, 237, 242, 242, 244, 244, 259, 259, 270, 270, 301, 301, 303, 303, 304, 304, 310, 310, 322, 322, 326, 326, 392, 392], "q = (0, 1/2, 1/2)": [68, 68, 80, 80, 84, 84, 94, 94, 97, 97, 100, 100, 121, 121, 135, 135, 140, 140, 144, 144, 147, 147, 150, 150, 151, 151, 156, 156, 159, 159, 170, 170, 171, 171, 176, 176, 183, 183, 187, 187, 194, 194, 197, 197, 205, 205, 208, 208, 221, 221, 223, 223, 230, 230, 237, 237, 244, 244, 244, 244, 260, 260, 267, 267, 302, 302, 303, 303, 304, 304, 310, 310, 322, 322, 326, 326, 392, 392], "q = (1/2, 1/2, 1/2)": [70, 70, 76, 76, 88, 88, 93, 93, 93, 93, 105, 105, 121, 121, 134, 134, 135, 135, 144, 144, 148, 148, 150, 150, 153, 153, 156, 156, 157, 157, 172, 172, 174, 174, 175, 175, 180, 180, 192, 192, 193, 193, 199, 199, 204, 204, 205, 205, 222, 222, 225, 225, 229, 229, 236, 236, 242, 242, 245, 245, 262, 262, 268, 268, 302, 302, 304, 304, 304, 304, 309, 309, 324, 324, 325, 325, 392, 392]}, "dispersion_cm-1": {"(ζ, 0, 0)": {"ζ = 0": [0, 0, 0, 61, 61, 63, 71, 82, 82, 82, 89, 90, 91, 91, 91, 102, 102, 107, 108, 112, 119, 129, 129, 130, 132, 133, 138, 140, 146, 152, 155, 159, 162, 164, 167, 168, 171, 174, 177, 179, 180, 185, 191, 198, 199, 203, 205, 213, 214, 215, 217, 220, 221, 222, 238, 239, 240, 243, 246, 252, 258, 265, 266, 275, 294, 306, 306, 306, 307, 309, 316, 320, 320, 325, 336, 340, 400, 401], "ζ = 1/4*": [21, 25, 43, 56, 63, 63, 70, 73, 82, 87, 87, 88, 88, 93, 94, 100, 103, 107, 108, 115, 121, 128, 128, 129, 131, 134, 138, 140, 147, 150, 150, 155, 158, 159, 169, 170, 172, 173, 176, 181, 181, 184, 196, 197, 198, 201, 209, 210, 213, 214, 214, 220, 221, 226, 237, 239, 243, 245, 245, 251, 258, 263, 271, 275, 296, 305, 306, 306, 307, 307, 317, 319, 322, 325, 336, 339, 400, 401], "ζ = 1/2": [40, 40, 48, 48, 67, 67, 76, 76, 77, 77, 86, 86, 92, 92, 96, 96, 105, 105, 118, 118, 125, 125, 127, 127, 130, 130, 139, 139, 144, 144, 153, 153, 156, 156, 171, 171, 174, 174, 182, 182, 183, 183, 191, 191, 197, 197, 210, 210, 214, 214, 220, 220, 223, 223, 235, 235, 243, 243, 252, 252, 259, 259, 274, 274, 301, 301, 306, 306, 307, 307, 317, 317, 324, 324, 336, 336, 401, 401]}, "(0, ζ, 0)": {"ζ = 0": [0, 0, 0, 61, 61, 63, 71, 82, 82, 82, 89, 90, 91, 91, 91, 102, 103, 107, 108, 112, 118, 129, 129, 130, 132, 133, 138, 140, 151, 152, 152, 159, 162, 164, 167, 169, 171, 174, 177, 179, 180, 185, 191, 198, 199, 205, 207, 213, 214, 215, 220, 221, 222, 226, 235, 238, 242, 243, 246, 249, 253, 259, 266, 266, 294, 303, 306, 306, 306, 307, 316, 320, 325, 325, 335, 340, 400, 401], "ζ = 1/4*": [20, 22, 36, 54, 56, 64, 71, 78, 80, 88, 88, 89, 89, 93, 93, 100, 103, 105, 108, 112, 116, 125, 129, 132, 134, 136, 137, 139, 141, 151, 156, 156, 161, 162, 170, 172, 173, 177, 179, 180, 184, 186, 192, 193, 201, 203, 210, 213, 214, 218, 218, 220, 221, 229, 232, 237, 242, 243, 246, 248, 256, 259, 263, 266, 296, 302, 306, 306, 306, 307, 315, 317, 326, 327, 335, 339, 400, 401], "ζ = 1/2": [39, 39, 41, 41, 68, 68, 68, 68, 80, 80, 88, 88, 93, 93, 94, 94, 106, 106, 109, 109, 118, 118, 132, 132, 135, 135, 137, 137, 145, 145, 156, 156, 161, 161, 174, 174, 175, 175, 182, 182, 182, 182, 197, 197, 200, 200, 212, 212, 214, 214, 221, 221, 225, 225, 235, 235, 241, 241, 247, 247, 259, 259, 262, 262, 300, 300, 306, 306, 307, 307, 315, 315, 327, 327, 337, 337, 401, 401]}, "(0, 0, ζ)": {"ζ = 0": [0, 0, 0, 61, 61, 63, 71, 82, 82, 82, 89, 90, 91, 91, 91, 102, 102, 107, 108, 112, 118, 129, 129, 130, 132, 133, 138, 140, 146, 152, 152, 159, 162, 164, 167, 168, 171, 174, 177, 180, 183, 185, 191, 198, 198, 199, 205, 207, 213, 214, 215, 220, 222, 226, 238, 239, 243, 246, 249, 252, 259, 265, 266, 266, 294, 303, 306, 306, 307, 309, 316, 320, 325, 325, 333, 340, 400, 401], "ζ = 1/4*": [58, 61, 68, 70, 71, 78, 82, 84, 90, 92, 93, 102, 111, 112, 122, 125, 128, 130, 135, 139, 141, 141, 143, 144, 145, 148, 152, 154, 155, 155, 155, 159, 160, 161, 166, 174, 177, 179, 185, 187, 191, 193, 195, 198, 199, 202, 203, 207, 212, 218, 220, 228, 229, 231, 233, 236, 242, 242, 244, 244, 251, 253, 259, 268, 295, 302, 305, 307, 311, 312, 313, 315, 317, 319, 327, 332, 396, 397], "ζ = 1/2": [64, 75, 75, 78, 81, 89, 90, 91, 96, 98, 104, 113, 116, 129, 134, 135, 135, 136, 140, 144, 146, 147, 147, 150, 152, 153, 154, 154, 158, 165, 167, 171, 172, 172, 173, 179, 180, 182, 188, 193, 194, 196, 196, 202, 203, 204, 206, 214, 217, 220, 222, 227, 232, 234, 235, 237, 240, 244, 244, 245, 258, 260, 265, 270, 300, 301, 303, 304, 305, 306, 308, 310, 322, 323, 323, 329, 392, 393]}}, "density_of_states": {"bin_width_cm-1": 25, "percent_of_modes": [0, 1, 5, 9, 7, 13, 11, 12, 10, 10, 5, 1, 12, 3, 0, 2, 0]}, "mean_frequency_cm-1": 193, "mean_frequency_by_element_cm-1": {"Ca": 168, "In": 123, "P": 236}, "debye_temperature_of_the_mean_frequency_K": 370, "widest_gap_cm-1": 52, "branch_groups": [{"branches": 64, "range_cm-1": [0, 275], "kinetic_energy_percent": {"Ca": 46, "P": 37, "In": 17}}, {"branches": 12, "range_cm-1": [294, 340], "kinetic_energy_percent": {"P": 85, "In": 10}}, {"branches": 2, "range_cm-1": [392, 401], "kinetic_energy_percent": {"P": 99}}], "zero_point_energy_meV_per_atom": 35.9, "vibrational_free_energy_meV_per_atom": {"50 K": 35, "100 K": 33, "200 K": 16, "298 K": -10, "600 K": -134, "1000 K": -357}, "vibrational_entropy_J_per_K_mol_atoms": {"50 K": 2.5, "100 K": 9.2, "200 K": 21.5, "298 K": 30.4, "600 K": 47.0, "1000 K": 59.6}, "isochoric_heat_capacity_J_per_K_mol_atoms": {"50 K": 5.6, "100 K": 14.0, "200 K": 21.0, "298 K": 23.0, "600 K": 24.4, "1000 K": 24.8}, "isochoric_specific_heat_at_298_K_J_per_g_K": 0.485, "mean_on_site_force_constant_N_per_m": {"Ca": 73, "In": 142, "P": 114}, "rms_displacement_along_one_axis_at_298_K_Å": {"Ca": 0.099, "In": 0.093, "P": 0.092}, "rms_displacement_along_one_axis_at_0_K_Å": {"Ca": 0.053, "In": 0.04, "P": 0.053}, "rms_displacement_by_axis_at_298_K_Å": {"Ca": {"a": 0.096, "b": 0.095, "c": 0.106}, "In": {"a": 0.095, "b": 0.098, "c": 0.086}, "P": {"a": 0.092, "b": 0.091, "c": 0.094}}}, "ground_state": {"method": "r²SCAN", "program": "dft", "energy_above_hull_meV_per_atom": 6, "magnetic_order": "none"}, "notes_on_the_results": {"notes": ["The optical frequencies at Γ are without the shift of the longitudinal modes, which takes none above the highest.", "The zone's boundary is listed only where a wave doubles the cell. The softest mode there has 43% of its kinetic energy on In, 29% on Ca and 27% on P, and moves the atoms mostly along c.", "The remaining notes are on the crystal's structure and ground state.", "At its size, the gap in r²SCAN is typically 20 to 40% too narrow, by our tests, and can be under half the real one."]}, "run_times": {"this_property": ["r²SCAN single point, 113 runs: from 22 s (26 atoms, 96 k-points) to 4.6 min (52 atoms, 48 k-points) on 16 vCPUs, summing to 2.6 h.", "r²SCAN DFPT permittivity and Born charges with their ground state (26 atoms, 72 k-points, further k-points of its own for the field's response): 2.3 min on 16 vCPUs (AMD EPYC).", "phonopy, phonon spectrum and thermal properties from given force constants (26 atoms): 5 s on 4 vCPUs (AMD EPYC).", "phonopy, phonon density of states from given force constants (26 atoms): 3 s on 4 vCPUs (AMD EPYC).", "phonopy, phonon dispersion from given force constants (26 atoms): 2 s on 4 vCPUs (AMD EPYC).", "Together these used 43 vCPU-hours."]}}